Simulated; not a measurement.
{"formula": "YAgAu4Al2", "space_group": "R-3m", "property": "optical response and colour of a metal", "method": {"name": "r²SCAN", "program": "dft", "known_error": "In our tests on 21 metals, its reflectance near 633 nm missed the measured one by 4 percentage points in the median, but by 19 to 28 in copper, TiN and AuAl₂, and in an earlier test by 38 in VN."}, "notes": ["The spectrum is that of independent particles, without local fields or spin–orbit coupling. The free electrons' damping isn't calculated, but taken as 0.1 eV. The transitions between bands are smeared by 0.1 eV, and their lifetimes, which would smooth peaks and dips, are left out.", "A reflectance is a flat surface's at normal incidence, and the colour is that of its mirror reflection in daylight. They and ε are means over polarisations. The film is free-standing and has that mean ε, and the sunlight is AM1.5G. The sphere is far smaller than the wavelength, and a value for a range is a mean over photon energy.", "r²SCAN puts the filled d bands of Au too high, so any transitions from them begin too low, in a true metal by some tenths of an eV.", "The lowest plasmon is taken as the first energy at which ε₁ rises through zero with an ε₂ under 2, or under 5 if that zero is sharp. The strongest peak of energy loss can lie far higher. Over 8 eV ε₁ often grazes zero, so the plasmon can be many eV wide, and another zero could have counted. Its energy hasn't been tested against measurement."], "values": {"unscreened_plasma_energy_of_free_electrons_eV": 5.82, "least_unscreened_plasma_energy_over_polarisations_eV": 4.31, "polarisation_of_plasmon_and_onset": "across c", "lowest_plasmon_eV": 12.36, "interband_onset_eV": null, "reflectance_percent": {"450 nm": 51, "550 nm": 67, "633 nm": 74, "650 nm": 76}, "permittivity_at_633_nm": {"ε1": -13, "ε2": 11}, "interband_ε2": {"0.5 eV": 96, "0.75 eV": 73, "1 eV": 36, "1.25 eV": 34, "1.5 eV": 23, "2 eV": 10, "3 eV": 9.1, "5 eV": 6.3}, "plasmonic_quality_−ε1/ε2_at_633_nm": 1.2, "colour_CIELAB": {"L*": 85, "a*": 1, "b*": 13, "C*": 13}, "sunlight_absorbed_by_an_opaque_piece_percent": 28, "daylight_through_a_10_nm_film_percent": 35, "width_of_hyperbolic_range_eV": 0.0, "absorption_of_a_small_sphere_in_water_um2_per_um3": {"400 to 700 nm": 24, "700 to 1350 nm": 3.0}, "mean_interband_ε2_from_800_to_2500_nm": 50}, "structure": {"cell": {"a": 4.385, "c": 27.271}, "sites": [["Y", "3a", 0, 0, 0], ["Ag", "3b", 0, 0, 0.5], ["Au", "6c", 0, 0, 0.1212], ["Au", "6c", 0, 0, 0.3945], ["Al", "6c", 0, 0, 0.2403]], "relaxed_in": "r²SCAN", "starting_structure": "a calculated one from the Alexandria database"}, "ground_state": {"method": "r²SCAN", "program": "dft", "energy_above_hull_meV_per_atom": 95, "magnetic_order": "none"}, "notes_on_the_results": {"notes": ["The free electrons' plasma energy is 5.82 eV (6.4 across c and 4.3 along c). The plasmon is given for light polarised across c, where the crystal conducts best. That polarisation's ε₁ first rises through zero at 8.07 eV, but with an ε₂ of 3.0 that is too damped to count as a plasmon. With such a loss a zero counts only if its width is under a fifth of its energy, and this one's width is 5.58 eV. The lowest zero that is sharp, or has little loss, is the plasmon at 12.36 eV.", "For light polarised across c, the ε₂ of the transitions between bands is already over 1 at 0.3 eV, the lowest energy that is looked at, so no onset is given. A clear window, in which it stays under 1 just above the plasmon, is looked for only where the plasmon lies under 5 eV.", "At 633 nm, by axis, ε is −16 + 8.6i across c and −7.1 + 14i along c. Depending on the polarisation, it reflects 80% across c and 60% along c, a contrast of 20 points.", "The absorption of a small sphere of it in water has no strong, clear peak between 0.5 and 5 eV, but rises to 82 μm² per μm³ by 5 eV. The sphere's plasmon needs ε₁ near −3.5 and a small ε₂.", "From 6.39 eV to 7.80 eV, ε₁ is negative for one polarisation and positive for another. But to count as hyperbolic it has to be larger in size than ε₂ in both, and no such range is 0.05 eV wide. Within that stretch it comes nearest at 7.53 eV, where ε is −0.42 + 3.5i across c and 0.43 + 3.6i along c."]}, "run_times": {"this_property": ["r²SCAN single point with independent-particle optics (8 atoms, 400 k-points, 108 bands, k·p interpolation between the k-points): 64 s on 4 vCPUs (Intel Xeon)."]}}